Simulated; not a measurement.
{"formula": "Li6ZnGe2", "space_group": "C2/m", "property": "relaxed structure and formation energy", "method": {"name": "r²SCAN", "program": "dft", "known_error": "On alloys and other crystals with few anions or none in our tests, it missed measured formation enthalpies by 0.05 eV per atom and volumes by 1.5% on average. Its competing phases and elements may have used any of our builds. Put on one zero, their energies agreed within 0.13 meV per atom in nine of ten, but about one magnetic run in fifty ended in another state."}, "notes": ["A learned potential took the relaxation's first steps, and DFT finished it. No distortion of lower symmetry was looked for, except any that an order of spins or orbitals brings, so the crystal may be unstable against one.", "The hull is built from a list of measured and predicted phases of these elements, in the same method. Most of those were relaxed by a learned potential and then loosely by DFT, which in a few left the potential's cell as it was.", "The states at the Fermi level are averaged over about 0.1 eV.", "A label such as Li1 counts that element's sites, in the structure's order.", "The formation energy is relative to bcc Li, hcp Zn and diamond Ge.", "Our list of phases has no other structure of this formula, so none was compared."], "structure": {"cell": {"a": 8.621, "b": 4.486, "c": 7.751, "beta": 95.35}, "sites": [["Li", "4i", 0.1747, 0, 0.5955], ["Li", "4i", 0.2986, 0, 0.9349], ["Li", "4i", 0.4821, 0, 0.2805], ["Zn", "2a", 0, 0, 0], ["Ge", "4i", 0.167, 0, 0.2582]], "relaxed_in": "r²SCAN", "before_relaxation": {"source": "a calculated one from the Open Quantum Materials Database", "space_group": "C2/m", "cell": {"a": 8.587, "b": 4.453, "c": 7.735, "beta": 94.57}, "sites": [["Li", "4i", 0.1734, 0, 0.5968], ["Li", "4i", 0.2989, 0, 0.9347], ["Li", "4i", 0.4803, 0, 0.2803], ["Zn", "2a", 0, 0, 0], ["Ge", "4i", 0.1671, 0, 0.2617]]}}, "values": {"formation_energy_eV_per_atom": -0.341, "energy_above_hull_meV_per_atom": 33, "cohesive_energy_eV_per_atom": 2.42, "band_gap_eV": 0.0, "states_at_fermi_level_per_eV_per_atom": 0.17, "unenhanced_sommerfeld_coefficient_mJ_per_K2_per_mol_of_atoms": 0.4, "density_g_per_cm3": 2.81, "volume_Å3_per_atom": 16.58, "magnetic_order": "none", "dimensions_of_bonding": 3, "is_polar": false, "nearest_neighbours_Å": {"Zn–Ge": 2.35, "Li–Ge": 2.61, "Li–Li": 2.63}, "neighbours": {"Li1": "4 Ge (1 at 2.61, 2 at 2.81 and 1 at 3.25 Å) and 7 Li at 2.75 to 3.23 Å", "Li2": "5 Li at 2.63 to 2.98 Å, 3 Zn (1 at 2.67 and 2 at 2.85 Å) and 3 Ge (2 at 2.73 and 1 at 2.85 Å)", "Li3": "6 Li (5 at 2.64 to 3.02 and 1 at 3.39 Å), 3 Ge (1 at 2.71 and 2 at 2.77 Å) and 2 Zn at 3.14 Å", "Zn": "2 Ge at 2.35 Å (180° apart) and 10 Li (2 at 2.67, 4 at 2.85 and 4 at 3.14 Å)", "Ge": "1 Zn at 2.35 Å and 10 Li (9 at 2.61 to 2.85 and 1 at 3.25 Å)"}, "lowest_mixture_of_other_formulas": [{"formula": "Li8Zn2Ge3", "space_group": "R-3c", "share_of_atoms": 0.619, "formation_energy_eV_per_atom": -0.384, "structure_is_from": "the Materials Project"}, {"formula": "Li15Ge4", "space_group": "I-43d", "share_of_atoms": 0.302, "formation_energy_eV_per_atom": -0.357, "structure_is_from": "the Materials Project"}, {"formula": "Li3ZnGe", "space_group": "Cmcm", "share_of_atoms": 0.079, "formation_energy_eV_per_atom": -0.364, "structure_is_by_analogy": true}], "energy_above_that_mixture_meV_per_atom": 33}, "notes_on_the_results": {"notes": ["The relaxed crystal is itself among the listed phases, one from OQMD.", "No moments survive from a start with parallel spins.", "It has no gap, as the valence and conduction bands overlap, by at least 0.66 eV."]}, "run_times": {"relaxation_and_ground_state": ["The learned potential PET-MAD, first guess at the structure, which DFT may not use (9 atoms): 15 s on 4 vCPUs (AMD EPYC).", "r²SCAN single point, 4 runs (9 atoms): from 9 s (240 k-points, light settings) to 33 s (588 k-points) on 4 vCPUs (Intel Xeon), summing to 67 s.", "r²SCAN relaxation (9 atoms, 288 k-points, 5 steps): 14 s on 4 vCPUs (AMD EPYC 9R45).", "r²SCAN single point with band energies (9 atoms, 300 k-points, bands at 390 k-points): 24 s on 4 vCPUs (Intel Xeon Platinum 8488C).", "r²SCAN single point with band energies (9 atoms, 300 k-points, bands at 1,428 k-points): 3 s on one H100 GPU.", "r²SCAN single point with band energies, 2 runs (9 atoms, 300 k-points): 4 s (bands at 20 k-points) and 7 s (bands at 29 k-points) on 16 vCPUs (AMD EPYC).", "Together these used 11 vCPU-minutes and 3 s of an H100."]}}